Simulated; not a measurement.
{"step": "CH3CHCHC* → CH2CHCHC* + H*", "face": "CoSi₂(111)", "about": "Part of a network of reactions for the thermal atomic layer deposition of CoSi2 on itself. The slab was cut from the crystal at rev-vdW-DF2's lattice (a = 5.349 Å), and is 10.7 Å thick, with its lowest 50% of atoms held and Si outermost. In rev-vdW-DF2 it had the lowest surface energy of 18 endings of 9 low-index faces that aren't polar, each in its smallest cell, at chemical potentials midway between those of the film's equilibria with its two neighbouring solids. In rev-vdW-DF2's tests of this slab with Cl, CO and an adatom, a finer k-mesh than the energies' moved an energy of adsorption by up to 0.02 eV (1.6%), a wider cell (where the site was the same) by 0.01 eV (1.2%), and more held layers by 0.09 eV (7.5%), where the percentages are of those energies' mean size.", "method": "Plane-wave PAW DFT in our DFT code. rev-vdW-DF2 made the structures and vibrations, from starts that learned potentials proposed, and r²SCAN+rVV10, optB88-vdW and RPBE are single points on those structures. optB88-vdW is close kin to rev-vdW-DF2, so their agreement shows little, and RPBE has no dispersion, so it binds large fragments too weakly. A star marks what is adsorbed. Each fragment is alone in its cell on a clean face, where a film that grows is crowded and rough. Energies are electronic, with no zero-point energy unless they say so. The slab is Co36Si72, with its lowest 54 atoms held, in a cell of 1.12 nm² by 27.5 Å, with a dipole correction. Its k-mesh is 2×2 shifted for structures and 3×3 shifted for energies, which are extrapolated from a Gaussian smearing of 0.2 eV. Each energy had a search for lower electronic states. rev-vdW-DF2's also tested for a magnet, and the other methods have spin only where it found one. Wavenumbers are with the slab held still, so by the reduced mass the stretch of a bond to one of its atoms is too low, by up to about half where that atom is much the lighter. Reactants and products are each at their lowest found, and apart, from runs that aren't among those timed here. Atoms count as bonded within 1.22 times the sum of their covalent radii plus 0.1 Å, and hollows of different stacking aren't told apart.", "search": "The learned potential PET-MAD began 18 scans and 40 guesses with the bonds half made, and refined the lowest, which it also tried at 24 other places. Another learned potential climbed from 32 copies of the lowest tops. DFT tried 3 of the lowest paths, and a lower one may exist. Moves between sites and conformers are taken to be faster than the step. One calculator jumped between all these structures, which is the likely cause of any warning on its trajectory's energy.", "known_errors": ["Against 15 barriers of small molecules on Ru, Rh, Ir and NiAl, derived from measurements (three are those of functionals that match molecular beams, one of them RPBE), the mean absolute error was 0.41 eV (46% of the mean size) in rev-vdW-DF2, 0.50 (55%) in r²SCAN+rVV10, 0.35 (39%) in optB88-vdW and 0.16 (18%) in RPBE. On average rev-vdW-DF2 put the 7 from the gas 0.56 eV (77%) too low, the 5 splittings on the surface 0.29 eV (31%) too low and the 3 recombinations 0.28 eV (22%) too high. In rev-vdW-DF2, 29 differences between them of over 0.2 eV (0.87 on average) were 58% off, and 86% had the right sign. So rev-vdW-DF2 missed our pass mark (0.2 eV and 25%, with differences under 50% off and 85% right in sign). RPBE met it. Trends between faces are barely tested. No measured case had a halogen, a precursor or a large ligand, or was on Mo or a silicide.", "A random 162 steps were searched again on PET-MAD alone, about three times as hard and from another seed. In rev-vdW-DF2 its top was over 0.1 eV lower (about 14% of a typical barrier) in 24, and that much higher in 11. Only 10 of the lower ones were converged saddles that lead to the products, and those were at most 0.5 eV lower.", "As a test of the program alone, VASP made r²SCAN+rVV10 single points on the same structures for 1099 steps of smaller fragments without spin. Its barriers differed from our DFT code's by a mean 0.004 eV (0.6% of their mean size), and by at most 0.03."], "outcome": "The top is a saddle that was converged on DFT's forces, with a negative curvature along its mode. DFT relaxations from its two sides gave the structures before and after it. Those could stop at 0.05 eV/Å, so either may be a shelf and no true minimum.", "top_above_the_reactants_eV": {"rev-vdW-DF2": 1.2, "r²SCAN+rVV10": 1.27, "optB88-vdW": 1.24, "RPBE": 1.22, "range": "0.07 eV, 6% of their mean size (0.07 eV without RPBE)"}, "reaction_energy_eV": {"rev-vdW-DF2": 0.33, "r²SCAN+rVV10": 0.19, "optB88-vdW": 0.37, "RPBE": 0.36, "range": "0.18 eV, 58% of their mean size (0.18 eV without RPBE)", "signs": "agree"}, "rates": {"about": "By transition-state theory, at kT/h over the highest in free energy of the top and the two sides, with no tunnelling, diffusion or count of equivalent paths. Where two fragments meet, a constant is per site, and is to be multiplied by both coverages. The adsorbate's atoms vibrate harmonically on a rigid slab, with imaginary modes and those under 50 cm⁻¹ raised to that, which understates the entropy of what is loosely bound.", "°C": [200, 300, 400], "forward": {"rev-vdW-DF2_zero_point_change_to_the_top_eV": -0.18, "rev-vdW-DF2_prefactor_over_the_top_at_300_°C_per_s": "1.1e+13", "log10_rate_constant_per_s": {"rev-vdW-DF2": [2.1, 4.1, 5.5], "r²SCAN+rVV10": [1.4, 3.5, 5.0], "optB88-vdW": [1.7, 3.7, 5.2], "RPBE": [2.0, 4.0, 5.4], "range": [0.7, 0.6, 0.5], "range_without_RPBE": [0.7, 0.6, 0.5]}}, "backward": {"rev-vdW-DF2_zero_point_change_to_the_top_eV": -0.07, "rev-vdW-DF2_prefactor_over_the_top_at_300_°C_per_s": "1.5e+13", "log10_rate_constant_per_s": {"rev-vdW-DF2": [4.6, 6.1, 7.2], "r²SCAN+rVV10": [2.5, 4.4, 5.8], "optB88-vdW": [4.6, 6.1, 7.3], "RPBE": [4.7, 6.3, 7.4], "range": [2.2, 1.9, 1.6], "range_without_RPBE": [2.1, 1.7, 1.5]}}}, "in_rev-vdW-DF2": {"apart": {"CH3CHCHC*": "C to 1 Co and 1 Si; C to 1 Si", "CH2CHCHC*": "C to 1 Co and 1 Si; C to 1 Si", "H*": "H to 1 Co and 1 Si"}, "along_the_path": {"before": {"eV_against_the_top_on_the_structures_mesh": -0.79, "parting_C6–H7_Å": 1.11, "bonded": "C to 1 Co and 1 Si"}, "top": {"eV_against_the_top_on_the_structures_mesh": 0.0, "parting_C6–H7_Å": 1.62, "bonded": "C to 1 Co and 1 Si; H to 1 Co"}, "after": {"eV_against_the_top_on_the_structures_mesh": -0.5, "parting_C6–H7_Å": 3.45, "bonded": "C to 1 Co and 1 Si; H to 1 Co and 1 Si"}}, "at_the_top": {"bonds_to_the_slab_Å": {"C1–Si(s)": [1.82], "C1–Co(s)": [1.93], "H7–Co(s)": [1.73]}, "own_bonds_Å": {"C1–C2": 1.37, "C2–H3": 1.1, "C2–C4": 1.43, "C4–H5": 1.09, "C4–C6": 1.39, "C6–H8": 1.09, "C6–H9": 1.1}, "bader_charge_e": -0.99, "bader_charges_e": {"C1": -0.97, "C2": -0.0, "H3": 0.02, "C4": -0.01, "H5": 0.03, "C6": -0.08, "H7": -0.05, "H8": 0.04, "H9": 0.04}, "work_function_eV": {"clean": 5.15, "with_it": 4.74}, "d_band_centre_of_the_bonded_atoms_when_clean_eV": -1.26, "largest_move_of_a_slab_atom_Å": 0.19, "wavenumbers_cm-1": "922i 68 108 175 247 312 392 445 526 543 662 702 783 870 952 978 1065 1085 1240 1275 1394 1443 1523 2990 2996 3046 3096", "structure_Å": "C1 0.00 0.00 1.15; C2 -0.38 -0.53 2.35; H3 -1.37 -0.31 2.76; C4 0.37 -1.55 3.01; H5 -0.18 -2.14 3.76; C6 1.64 -1.99 2.65; H7 1.45 -2.53 1.13; H8 2.07 -2.85 3.16; H9 2.37 -1.28 2.25; Co(s) -0.69 0.69 -0.51; Si(s) 1.34 -0.44 0.00; Co(s) 1.28 -2.64 -0.59"}}, "run_times": ["a search for a fragment's poses with the learned potential PET-MAD (117 atoms): 979 s on 16 vCPUs (Intel Xeon).", "a search for a step's saddles with the learned potential PET-MAD (117 atoms): 928 s on 16 vCPUs (AMD EPYC).", "rev-vdW-DF2 search for a saddle and its ends in our DFT code, with the learned potential PET-MAD choosing the steps (117 atoms): 743 s on 16 vCPUs (AMD EPYC).", "rev-vdW-DF2 relaxation of a slab in our DFT code (108 atoms): 32 s on 16 vCPUs (AMD EPYC).", "rev-vdW-DF2 single point on a slab in our DFT code, with a search for lower electronic states, 3 runs (108 to 117 atoms): 19 to 430 s each on 16 vCPUs (AMD EPYC, Intel Xeon).", "r²SCAN+rVV10 single point on a slab in our DFT code, with a search for lower electronic states, 2 runs (108 to 117 atoms): 115 to 161 s each on 16 vCPUs (AMD EPYC).", "optB88-vdW single point on a slab in our DFT code, with a search for lower electronic states, 2 runs (108 to 117 atoms): 45 to 51 s each on 16 vCPUs (AMD EPYC).", "RPBE single point on a slab in our DFT code, with a search for lower electronic states, 2 runs (108 to 117 atoms): 34 to 42 s each on 16 vCPUs (AMD EPYC).", "searches for saddles and their ends with a learned potential, and not DFT (117 atoms): 17 s on one shared H100.", "rev-vdW-DF2 force constants of an adsorbate by finite differences in our DFT code, 2 runs (117 atoms): 389 to 1,473 s each on 16 vCPUs (AMD EPYC, Intel Xeon)."]}